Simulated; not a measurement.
{"formula": "Zr2FeGa8", "space_group": "P4/mmm", "property": "orbital make-up of the electronic states", "method": {"name": "r²SCAN, with Löwdin's projections of the states", "program": "our DFT code", "known_error": "In our tests on 61 crystals, our DFT code and VASP agreed within 0.05 eV on a centre and 1 point on a share nine times in ten, but another choice of orbitals often changes a share by 10 to 60% of itself, and typically moves a centre by 0.1 eV, or by 0.3 for an early metal's d and 0.7 for a metal's p."}, "notes": ["Our DFT code projects the states on free atoms' orbitals, made orthogonal by Löwdin's method, and our own script averages over energy, so counts and shares are approximate.", "A shell's centre is the mean energy of the middle 80% of its filled states, over all its element's atoms, and its marks are the means around their 10% and 90% points. Its count includes its share of the bonds, so a formally empty shell has one too.", "Energies are from the Fermi level, and states are counted down to −12 eV, or −17 for Zr 4d, Ga 4s and Ga 4p. A shell may have gaps between its marks, so its centre is a mean and needn't be a level. Weight in a distant band can pull a mark far out, and the centre too.", "Densities of states are of both spins, and are converged to about 5%, except beside narrow peaks and in dips. Those at the Fermi level are averaged over about 0.1 eV, so beside a steep edge they take in its tail.", "The rest of the states lies in shells that aren't named, such as most elements' outer s, or in no orbital, as between the atoms. Most metals' empty p shells aren't projected on, so their neighbours' counts and shares take in part of that weight.", "The remaining notes are on the crystal's structure and ground state.", "r²SCAN puts the magnetic metals Cr, Fe and Co too low in energy beside many of their compounds, so one that has been made can seem unstable, most of all where that element is among its competing phases.", "r²SCAN can give a metal moments that are too large, or that the real one lacks, and can choose the wrong order."], "values": {"filled_shells": {"Zr 4d": {"electrons_per_atom": 3.3, "centre_eV": -2.91, "lower_mark_eV": -6.8, "upper_mark_eV": -0.7}, "Fe 3d": {"electrons_per_atom": 7.0, "centre_eV": -2.2, "lower_mark_eV": -4.0, "upper_mark_eV": -0.7}, "Ga 4s": {"electrons_per_atom": 1.1, "centre_eV": -6.94, "lower_mark_eV": -10.3, "upper_mark_eV": -2.8}, "Ga 4p": {"electrons_per_atom": 2.0, "centre_eV": -4.16, "lower_mark_eV": -8.9, "upper_mark_eV": -1.2}}, "states_at_the_fermi_level_per_eV_per_atom": 0.46, "mean_states_per_eV_per_atom_in_ranges_from_the_fermi_level": {"−1.5 to 0 eV": 0.38, "−0.3 to 0 eV": 0.41, "0 to 0.3 eV": 0.4, "0 to 1.5 eV": 0.47}, "shares_at_the_fermi_level_percent": {"Ga 4p": 35, "Fe 3d": 25, "Zr 4d": 23, "Ga 4s": 13, "the rest": 4}, "states_at_the_fermi_level_per_eV_per_atom_of_its_element": {"Zr 4d": 0.59, "Fe 3d": 1.26, "Ga 4s": 0.079, "Ga 4p": 0.22}}, "structure": {"cell": {"a": 4.093, "c": 10.806}, "sites": [["Zr", "2g", 0, 0, 0.3118], ["Fe", "1a", 0, 0, 0], ["Ga", "2e", 0, 0.5, 0.5], ["Ga", "2h", 0.5, 0.5, 0.3095], ["Ga", "4i", 0, 0.5, 0.1208]], "relaxed_in": "r²SCAN", "starting_structure": "a calculated one, made by putting other elements into a structure from the Materials Project or the Crystallography Open Database and relaxing it with the learned potential PET-OMat"}, "ground_state": {"method": "r²SCAN", "program": "our DFT code", "energy_above_hull_meV_per_atom": 19, "magnetic_order": "antiferromagnetic"}, "notes_on_the_results": {"notes": ["Within 1.5 eV of the Fermi level the density of states, per eV and atom and averaged over about 0.1 eV, is highest (0.61) at the upper end of that range. Within 1.5 eV of the Fermi level it is lowest (0.24) at −0.40 eV."]}, "run_times": {"this_property": ["Our DFT code, r²SCAN single point with density of states (22 atoms, 7×7×7 k-mesh, 12×12×12 k-mesh for the density of states, spin-polarised): 2.9 min on 16 vCPUs (AMD EPYC)."]}}